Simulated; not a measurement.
{"formula": "La3IrAl3Ge2", "space_group": "P-62m", "property": "Mössbauer parameters", "of": {"nucleus": "193Ir"}, "method": {"name": "r²SCAN", "program": "dft", "known_error": "These runs use's own PAW data, which differ from the ground state's."}, "notes": ["Spin–orbit coupling is left out, which can move the gradients at and beside Ir. In our tests it moved some heavy elements' by next to nothing, and Bi's in Bi₂Se₃ by over half."], "structure": {"cell": {"a": 7.327, "c": 4.368}, "sites": [["La", "3f", 0.4112, 0, 0], ["Ir", "1a", 0, 0, 0], ["Al", "3g", 0.7841, 0, 0.5], ["Ge", "2d", "1/3", "2/3", 0.5]], "relaxed_in": "r²SCAN", "starting_structure": "a calculated one from the Alexandria database"}, "values": {"sites": {"Ir": {"isomer_shift_mm_per_s": 0.72, "quadrupole_splitting_mm_per_s": 0.13, "Vzz_1e21_V_per_m2": 0.83, "asymmetry": 0, "Vzz_axis": "along c"}}}, "ground_state": {"method": "r²SCAN", "program": "dft", "energy_above_hull_meV_per_atom": 50, "magnetic_order": "none"}, "notes_on_the_results": {"notes": ["The parameters are for atoms at rest. Velocities are for the γ ray of 73 keV. The splitting has the sign of eQVzz, for the ground level's tabulated quadrupole moment Q of +751 mb (Stone, IAEA, INDC(NDS)-0833, 2021).", "By Löwdin's projections in the DFT code, Ir's d orbitals hold 8.01 electrons, and dxy + dx²−y² − (dxz + dyz)/2 − dz² is +0.16, with z along the axis of Vzz. These counts move charge from anions to cations, so they compare only between sites with like neighbours, and to about 0.03 electron. A positive imbalance makes Vzz more positive, but uneven p orbitals, which aren't counted, often outweigh it.", "The isomer shift is against Ir metal, from the density at the nucleus by a straight line that is fitted to the measured shifts of 7 sites. So few sites make the known error itself unsure, and five of them are complex ions, which we calculated in salts of our own choice."]}, "run_times": {"this_property": ["r²SCAN single point with electric field gradients (9 atoms, 2,299 k-points): 2.1 min on 4 vCPUs (Intel Xeon).", "r²SCAN single point with electric field gradients on a coarser k-mesh as a check (9 atoms, 1,215 k-points): 85 s on 4 vCPUs (Intel Xeon).", "r²SCAN single point (9 atoms, 539 k-points): 26 s on 4 vCPUs (AMD EPYC).", "Together these used 16 vCPU-minutes."]}}